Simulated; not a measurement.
{"formula": "MnSnSb", "space_group": "Fmmm", "property": "altermagnetism and spin splitting", "method": {"name": "r²SCAN", "program": "our DFT code", "known_error": "Its classing of a given order agreed with a second analysis for all 137 antiferromagnets in our tests, so it is as sure as the calculated order and structure."}, "notes": ["The values leave out spin–orbit coupling.", "The remaining notes are on the crystal's structure and ground state.", "r²SCAN puts grey tin, the reference for Sn, about 0.1 eV per atom too far below white tin, the metal (against the real difference in Mehl et al., arXiv:2010.07168). So a metal's formation energy can be about 0.1 eV too high for each Sn atom, as our fit to measured intermetallics also finds, with a wide scatter. That changes its energy above the hull only where elemental Sn is a competing phase.", "r²SCAN can give a metal moments that are too large, or that the real one lacks, and can choose the wrong order.", "r²SCAN's large moments on Mn made several metals' volumes over 5% too large in our tests."], "caution": "The crystal's structure or ground state is in some doubt; see the notes after the results.", "structure": {"cell": {"a": 5.825, "b": 9.179, "c": 9.712}, "sites": [["Mn", "8f", 0.25, 0.25, 0.25], ["Sn", "8h", 0, 0.1649, 0], ["Sb", "8i", 0, 0, 0.3403]], "relaxed_in": "r²SCAN", "starting_structure": "a calculated one, made by putting other elements into a structure from the Materials Project or the Crystallography Open Database and relaxing it with the learned potential PET-OMat"}, "values": {"is_altermagnet": false, "largest_spin_moment_within_a_sphere_μB": 3.76}, "ground_state": {"method": "r²SCAN", "program": "our DFT code", "energy_above_hull_meV_per_atom": 175, "magnetic_order": "antiferromagnetic"}, "repeats": [{"of": "an analysis of altermagnetism", "report": ["VASP calculated it again in r²SCAN, from its magnetic order and with no atom moved. The largest moment in an atom's sphere is 3.77 μB, where it was 3.76.", "Spin symmetry: it isn't an altermagnet, since an inversion takes one spin's atoms to the other's, which makes the two spins' bands the same at every k-point. None of the orders that the ground state searched is one.", "VASP made no search of its own for magnetic orders."], "run_times": {"this_calculation": ["VASP, r²SCAN single point (6 atoms, 32 k-points, spin-polarised, light settings): 2.5 min on 4 vCPUs (AMD EPYC).", "VASP, r²SCAN single point (6 atoms, 360 k-points, spin-polarised): 11 min on 16 vCPUs (AMD EPYC).", "Together these used 3.0 vCPU-hours."]}}], "notes_on_the_results": {"notes": ["In the calculated order, spins are opposed in all of the Mn–Mn pairs at 2.91 Å. The real crystal's pattern can be another.", "It isn't an altermagnet, since an inversion takes one spin's atoms to the other's, which makes the two spins' bands the same at every k-point. None of the orders that were searched is one.", "The remaining notes are on the crystal's structure and ground state.", "Against the structure on which the magnetic orders were first compared, the lowest one's relaxation strains the crystal by up to 3.6%."]}}